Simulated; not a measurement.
{"material": "amorphous SiO₂/largely crystalline HfO₂ with an oxide layer of 50% B and 50% Sc, at 10.9×10¹⁴ cations/cm²", "family": "thinner and thicker dipole layers between amorphous silica and largely crystalline hafnia", "design": {"dopant": "Sc", "codopant": "B", "share": 50, "cations": 12}, "added_cations_1e14_per_cm2": {"B": 5.44, "Sc": 5.44}, "method": "Learned potentials made this structure. NEP89 quenched the two films, and PET-MAD relaxed them, and then, with every mass set to 25 u, melted the middle of the stack at 5000 K, held it at 3200 K for 4.5 ps, cooled it to 1400 K in 9 ps and then to 100 K, and relaxed it. r²SCAN at 500 eV (PAW, Γ point, dipole correction) then relaxed it for up to 12 steps, towards 0.12 eV/Å. Atoms tagged 0 stayed where the potentials put them, and those tagged 2 moved as one body. The undoped stacks' and crystalline oxides' values were calculated beforehand in the DFT code, with the same PAW files. A threshold shift is the vacuum step of a blank, which is the same stack with a layer of HfO₂, less this stack's. The blank's layer has as many cations as this one. What HSE06 adds to the blank is taken from a blank with eight. No cell was tested for whether bonds still join the silica to the hafnia.", "check_against_measurements": "At this dose the method failed its check. With La, Al and Y, mean shifts from the blank were 0.37 V off, where predicting no shift gives 0.29, though the three came out in the measured order. From the stack with no layer, which wasn't the check's zero, they were 0.20 V off. The measured values were interpolated or scaled from other doses, and the other elements and quantities are unchecked at this one. No measured shift was compared for B. Measured with Sc alone, in other stacks: −0.05 V for a whole film of its oxide, with fixed charge taken out (Adachi et al., ECS Transactions 11(4), 157, 2007).", "limits": "There is no silicon channel, gate metal or fixed charge, and the layer was put at the interface by hand. The potentials have no explicit long-range electrostatics. PET-MAD's energies favour large dipoles more than r²SCAN's do, so it probably exaggerates differences between layers. The slab's free faces can set its gap. The melt's height is fixed by an assumed volume for each oxide, which the added thickness mostly repeats.", "note": "This is one small glass. Its step scatters from glass to glass by 0.6 to 1.2 V, depending on the layer, so only the mean of many is a prediction. A state's shares are as the DFT code divides it among the atoms, and another division would give other shares.", "zero_of_the_shifts": "The blank only adds HfO₂ to HfO₂, which should shift nothing, yet its vacuum step lies 0.41 ± 0.05 V from that of the stack with no layer, for an unknown cause. So the zero of these shifts is unsure by about that much, and those from the blank were mostly more negative than the measured ones. This layer's mean shift is negative from the blank and positive from the stack with no layer, so the calculation doesn't show which way it moves a threshold.", "threshold_shift_of_all_cells_V": {"mean": -0.246, "standard_error": 0.081, "cells": 127, "mean_from_the_stack_with_no_layer": 0.161}, "r2SCAN": {"vacuum_step_hafnia_less_silica_eV": -0.094, "slab_gap_eV": 4.015, "highest_filled_state_shares": {"Si": 0.0, "O": 0.94, "Hf": 0.06, "B": 0.0, "Sc": 0.0}, "lowest_empty_state_shares": {"Si": 0.23, "O": 0.7, "Hf": 0.03, "B": 0.01, "Sc": 0.03}, "threshold_shift_V": -1.27, "largest_force_left_eV_per_angstrom": 0.115, "dopants": {"B": {"effective_coordination_number": 2.98, "oxygen_bond_angstrom": 1.366, "share_of_its_oxygens_on_Si": 0.27, "share_of_its_oxygens_on_Hf": 0.27}, "Sc": {"effective_coordination_number": 4.51, "oxygen_bond_angstrom": 2.042, "share_of_its_oxygens_on_Si": 0.29, "share_of_its_oxygens_on_Hf": 0.43}}, "Si_O_Si_bridges": 41, "oxygens_on_one_Si": 14, "O_O_bonds": 0}, "structure_from_the_learned_potentials": {"cell_angstrom": [10.5, 10.5, 30.0], "elements": "Si O O O O Si Si O O O Si O Si O O Si Si O Si Si O O O O O O O Si O O Si O O O O O O O Si O Si Si O O Si O Si O O O O Si O O O O Si O O O Si O O Si O O Si O O Si Si Si O O O O Hf O O Hf Hf O O O O O Hf O O O O O Hf O O O Hf O O O O O O Hf O O Hf Hf Hf O O O O O Hf O O Hf Hf Hf O O Hf O O Hf O O O O Hf Hf O O Hf O Hf O Hf Hf O Hf Hf O O O O B O O Sc O O O Sc O B O O Sc O Sc Sc O B Sc O O B O B O B O", "tags": "111110100100100011010101010011010011110010011010100100100001111001011011112111211211121112121122212211112122121221111112222221212122112222122222111111111111111111111111111111", "positions_angstrom": [[7.893, 5.493, 10.07], [5.089, 7.598, 12.206], [0.134, 10.284, 12.022], [6.371, 9.937, 12.551], [7.821, 2.746, 18.195], [1.683, 9.349, 5.997], [0.139, 6.569, 10.29], [3.358, 4.165, 8.593], [4.925, 0.256, 5.755], [7.777, 7.697, 12.565], [9.61, 0.079, 6.182], [5.833, 0.377, 8.222], [3.284, 2.103, 11.553], [0.012, 7.313, 8.874], [5.95, 8.423, 5.426], [5.747, 9.278, 8.492], [8.112, 2.317, 10.13], [3.448, 3.403, 12.533], [7.364, 8.308, 6.27], [5.962, 0.935, 12.098], [2.105, 6.207, 7.841], [2.049, 3.857, 14.838], [8.967, 1.576, 6.004], [1.714, 1.724, 11.478], [4.511, 8.769, 7.546], [5.477, 8.614, 9.931], [7.072, 8.589, 7.853], [4.584, 9.181, 5.952], [3.762, 3.502, 17.253], [1.191, 10.125, 9.695], [1.116, 0.447, 8.302], [7.246, 3.801, 14.332], [8.209, 4.13, 6.694], [3.106, 8.949, 5.274], [3.962, 5.975, 17.069], [3.03, 5.929, 13.37], [6.921, 1.425, 10.827], [4.348, 0.926, 11.895], [8.014, 2.541, 6.926], [8.266, 6.064, 8.594], [6.427, 8.386, 12.995], [0.682, 6.831, 7.469], [0.907, 7.991, 6.391], [0.108, 2.085, 13.356], [5.189, 7.138, 10.576], [1.533, 2.036, 8.287], [0.187, 1.42, 11.9], [8.243, 2.182, 8.498], [1.392, 5.514, 10.214], [2.145, 10.183, 7.309], [6.48, 2.259, 6.518], [3.323, 10.244, 15.564], [10.131, 0.107, 7.739], [10.202, 5.732, 6.813], [8.328, 1.784, 13.662], [7.892, 6.78, 6.1], [8.597, 5.654, 7.044], [3.987, 2.076, 7.327], [8.492, 9.428, 5.862], [9.267, 5.932, 10.883], [3.251, 4.395, 13.85], [3.872, 6.386, 9.956], [7.761, 3.906, 10.314], [5.31, 1.259, 6.959], [0.48, 10.253, 5.303], [3.636, 2.204, 9.971], [3.064, 2.584, 8.526], [9.556, 1.942, 10.83], [0.274, 7.869, 11.284], [2.675, 5.5, 9.16], [1.078, 9.344, 11.099], [4.689, 4.626, 16.459], [1.472, 0.534, 18.842], [5.159, 3.176, 19.668], [1.965, 9.324, 22.912], [6.203, 8.085, 14.596], [7.326, 9.254, 19.147], [1.806, 8.291, 18.949], [8.964, 9.324, 22.91], [2.542, 7.361, 17.415], [1.946, 7.041, 20.675], [3.716, 8.998, 24.725], [5.483, 8.629, 19.18], [6.192, 4.563, 17.043], [0.196, 0.238, 21.111], [1.961, 1.352, 22.71], [0.406, 4.298, 19.219], [6.648, 1.78, 16.48], [3.589, 5.452, 21.046], [5.464, 4.073, 22.911], [7.146, 0.08, 21.014], [8.965, 4.076, 22.914], [5.36, 7.254, 20.64], [9.642, 2.911, 15.321], [3.714, 1.306, 24.665], [0.213, 6.558, 24.675], [3.716, 10.437, 23.194], [10.372, 2.674, 20.214], [7.215, 6.556, 24.67], [1.966, 4.076, 22.909], [0.295, 5.451, 21.008], [8.973, 0.095, 19.073], [0.137, 8.01, 20.863], [5.595, 1.424, 20.57], [0.217, 3.746, 24.724], [7.386, 7.96, 20.713], [5.464, 7.852, 24.301], [0.214, 10.439, 23.195], [7.006, 4.293, 19.487], [7.213, 3.747, 24.726], [5.514, 5.738, 19.312], [0.214, 9.0, 24.724], [8.962, 1.353, 22.714], [3.734, 0.728, 20.897], [3.752, 4.591, 19.218], [4.607, 0.698, 15.98], [7.337, 2.69, 20.765], [8.904, 1.396, 20.595], [9.039, 6.728, 20.578], [8.964, 7.853, 24.301], [8.966, 6.604, 22.716], [3.716, 6.556, 24.673], [5.464, 2.601, 24.3], [5.462, 1.352, 22.714], [0.214, 1.306, 24.667], [1.845, 1.461, 20.463], [7.213, 8.998, 24.725], [7.361, 5.409, 21.118], [5.462, 6.6, 22.717], [3.178, 8.961, 16.545], [8.965, 2.601, 24.3], [1.964, 7.854, 24.304], [0.914, 6.978, 16.246], [9.066, 7.974, 18.735], [0.215, 5.191, 23.201], [5.466, 9.323, 22.908], [3.715, 5.19, 23.199], [7.215, 1.305, 24.671], [3.053, 7.931, 13.195], [7.215, 5.188, 23.199], [1.963, 6.604, 22.72], [1.965, 2.601, 24.296], [7.216, 10.439, 23.197], [3.714, 3.747, 24.724], [0.741, 3.8, 17.3], [7.139, 8.235, 16.845], [2.275, 3.284, 19.717], [5.942, 0.677, 15.979], [9.638, 8.061, 15.141], [1.208, 8.044, 14.063], [8.865, 7.198, 16.881], [8.966, 5.184, 19.106], [6.721, 10.153, 15.59], [6.067, 2.051, 13.258], [9.617, 7.282, 13.105], [3.598, 8.054, 21.021], [7.206, 2.608, 13.762], [1.994, 5.789, 18.918], [6.483, 6.171, 10.478], [0.164, 4.711, 15.343], [3.649, 9.518, 14.142], [7.834, 3.756, 16.178], [2.118, 2.57, 16.498], [8.972, 5.375, 16.296], [6.652, 8.787, 15.7], [0.228, 9.521, 19.402], [2.532, 8.866, 11.554], [10.224, 5.623, 13.69], [6.959, 1.749, 17.836], [2.114, 0.786, 15.654], [0.471, 7.748, 15.164], [4.55, 4.425, 14.857], [9.518, 2.256, 14.15], [6.378, 0.805, 18.646]]}, "structure_after_r2SCAN": {"cell_angstrom": [10.5, 10.5, 30.0], "elements": "Si O O O O Si Si O O O Si O Si O O Si Si O Si Si O O O O O O O Si O O Si O O O O O O O Si O Si Si O O Si O Si O O O O Si O O O O Si O O O Si O O Si O O Si O O Si Si Si O O O O Hf O O Hf Hf O O O O O Hf O O O O O Hf O O O Hf O O O O O O Hf O O Hf Hf Hf O O O O O Hf O O Hf Hf Hf O O Hf O O Hf O O O O Hf Hf O O Hf O Hf O Hf Hf O Hf Hf O O O O B O O Sc O O O Sc O B O O Sc O Sc Sc O B Sc O O B O B O B O", "tags": "111110100100100011010101010011010011110010011010100100100001111001011011112111211211121112121122212211112122121221111112222221212122112222122222111111111111111111111111111111", "positions_angstrom": [[7.901, 5.504, 10.077], [5.106, 7.61, 12.193], [0.148, 10.309, 12.023], [6.37, 9.955, 12.493], [7.83, 2.919, 18.097], [1.683, 9.349, 5.997], [0.146, 6.581, 10.297], [3.358, 4.165, 8.593], [4.925, 0.256, 5.755], [7.802, 7.752, 12.477], [9.61, 0.079, 6.182], [5.833, 0.377, 8.222], [3.288, 2.134, 11.541], [0.012, 7.313, 8.874], [5.95, 8.423, 5.426], [5.747, 9.278, 8.492], [8.122, 2.328, 10.128], [3.433, 3.456, 12.489], [7.364, 8.308, 6.27], [5.96, 0.958, 12.087], [2.105, 6.207, 7.841], [2.061, 3.916, 14.807], [8.967, 1.576, 6.004], [1.724, 1.739, 11.44], [4.511, 8.769, 7.546], [5.482, 8.609, 9.924], [7.072, 8.589, 7.853], [4.584, 9.181, 5.952], [3.778, 3.638, 17.198], [1.195, 10.118, 9.684], [1.116, 0.447, 8.302], [7.222, 3.883, 14.236], [8.209, 4.13, 6.694], [3.106, 8.949, 5.274], [3.971, 6.116, 16.932], [3.012, 5.995, 13.309], [6.924, 1.454, 10.82], [4.346, 0.958, 11.892], [8.014, 2.541, 6.926], [8.266, 6.064, 8.594], [6.448, 8.409, 12.942], [0.682, 6.831, 7.469], [0.907, 7.991, 6.391], [0.124, 2.159, 13.308], [5.19, 7.136, 10.572], [1.533, 2.036, 8.287], [0.2, 1.447, 11.878], [8.243, 2.182, 8.498], [1.388, 5.515, 10.206], [2.145, 10.183, 7.309], [6.48, 2.259, 6.518], [3.353, 10.363, 15.506], [10.131, 0.107, 7.739], [10.202, 5.732, 6.813], [8.344, 1.883, 13.582], [7.892, 6.78, 6.1], [8.597, 5.654, 7.044], [3.987, 2.076, 7.327], [8.492, 9.428, 5.862], [9.271, 5.956, 10.881], [3.236, 4.462, 13.8], [3.869, 6.394, 9.947], [7.789, 3.917, 10.315], [5.31, 1.259, 6.959], [0.48, 10.253, 5.303], [3.652, 2.204, 9.958], [3.064, 2.584, 8.526], [9.579, 1.942, 10.786], [0.306, 7.888, 11.277], [2.675, 5.5, 9.16], [1.095, 9.368, 11.103], [4.689, 4.748, 16.371], [1.538, 0.743, 18.758], [5.213, 3.339, 19.608], [2.025, 9.515, 22.853], [6.254, 8.121, 14.545], [7.38, 9.428, 19.127], [1.834, 8.442, 18.868], [9.023, 9.515, 22.852], [2.557, 7.476, 17.356], [2.002, 7.218, 20.615], [3.775, 9.189, 24.666], [5.554, 8.783, 19.116], [6.191, 4.701, 16.941], [0.26, 0.418, 21.037], [2.02, 1.542, 22.652], [0.452, 4.469, 19.167], [6.703, 1.864, 16.393], [3.65, 5.619, 20.982], [5.524, 4.263, 22.852], [7.207, 0.26, 20.948], [9.025, 4.267, 22.855], [5.426, 7.407, 20.578], [9.635, 3.034, 15.248], [3.773, 1.496, 24.606], [0.273, 6.748, 24.616], [3.775, 10.628, 23.135], [10.412, 2.848, 20.142], [7.274, 6.747, 24.611], [2.025, 4.267, 22.85], [0.344, 5.63, 20.938], [9.033, 0.276, 19.009], [0.193, 8.199, 20.806], [5.646, 1.597, 20.512], [0.276, 3.937, 24.665], [7.444, 8.145, 20.684], [5.524, 8.042, 24.242], [0.273, 10.63, 23.136], [7.066, 4.462, 19.435], [7.272, 3.937, 24.667], [5.566, 5.899, 19.23], [0.273, 9.19, 24.665], [9.022, 1.543, 22.655], [3.789, 0.911, 20.843], [3.808, 4.744, 19.175], [4.619, 0.798, 16.009], [7.402, 2.864, 20.697], [8.965, 1.562, 20.543], [9.098, 6.92, 20.523], [9.023, 8.043, 24.242], [9.025, 6.794, 22.658], [3.775, 6.747, 24.614], [5.523, 2.791, 24.241], [5.521, 1.542, 22.655], [0.273, 1.497, 24.608], [1.902, 1.634, 20.406], [7.272, 9.188, 24.666], [7.411, 5.595, 21.046], [5.522, 6.79, 22.658], [3.158, 9.06, 16.446], [9.024, 2.792, 24.241], [2.023, 8.044, 24.245], [0.909, 7.07, 16.224], [9.107, 8.149, 18.688], [0.274, 5.382, 23.142], [5.525, 9.513, 22.85], [3.775, 5.38, 23.14], [7.274, 1.496, 24.612], [3.081, 8.011, 13.211], [7.274, 5.379, 23.14], [2.022, 6.794, 22.661], [2.024, 2.792, 24.238], [7.275, 10.63, 23.138], [3.774, 3.938, 24.665], [0.771, 3.933, 17.247], [7.19, 8.383, 16.772], [2.319, 3.454, 19.666], [5.956, 0.774, 15.923], [9.65, 8.164, 15.109], [1.245, 8.156, 14.063], [8.876, 7.293, 16.868], [9.015, 5.384, 19.012], [6.679, 10.246, 15.449], [6.066, 2.064, 13.254], [9.637, 7.386, 13.105], [3.661, 8.213, 20.928], [7.203, 2.672, 13.706], [2.053, 5.94, 18.854], [6.475, 6.161, 10.461], [0.199, 4.813, 15.316], [3.717, 9.629, 14.091], [7.826, 3.888, 16.086], [2.139, 2.644, 16.518], [8.974, 5.496, 16.197], [6.681, 8.888, 15.618], [0.282, 9.7, 19.321], [2.556, 8.913, 11.558], [10.306, 5.745, 13.646], [6.993, 1.896, 17.756], [2.141, 0.904, 15.557], [0.482, 7.848, 15.145], [4.551, 4.508, 14.776], [9.526, 2.364, 14.086], [6.419, 0.971, 18.587]]}, "run_times": ["melt and quench of 2 cells with the learned potential PET-MAD, 64 runs (174 atoms): 3,039 to 5,379 s each on 4 vCPUs (AMD EPYC).", "r²SCAN relaxation, 127 runs (174 atoms): 98 to 826 s each on 16 vCPUs (AMD EPYC, Intel Xeon).", "HSE06 single point, 4 runs (174 atoms): 584 to 919 s each on 16 vCPUs (AMD EPYC, Intel Xeon)."]}